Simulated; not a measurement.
{"formula": "ZnSnSbAs", "space_group": "Cc", "property": "Seebeck coefficient against doping and temperature", "of": {"carriers": "electrons"}, "method": {"name": "Boltzmann equation at a constant relaxation time, on HSE06's bands with spin–orbit coupling, as our own script fitted them to its levels and r²SCAN's", "program": "The DFT code and BoltzTraP2 26.3.1", "known_error": "In our tests on five undoped semimetals at 300 K, it had the wrong sign in two, and missed the measured coefficients by 8 to 79 μV/K, while it gave another, Fe₂VAl, a false gap of about 1 eV. In later tests with the DFT code on ScAs and WSi₂, whose bands overlap by over 1 eV, it had the right signs, and missed their small coefficients by up to 7 μV/K. In our tests on 16 doped crystals with gaps under 1 eV in r²SCAN, it missed 66 measured coefficients by 20 μV/K in the median, and nine in ten by under 70."}, "notes": ["BoltzTraP2 interpolated the bands from 446 k-points that symmetry leaves distinct, and misses further points near the edges by about 2 meV.", "Each mass is that of one parabolic band with as many electrons and the same conductivity or Seebeck coefficient. Those are of the electrons alone, and count the undoped crystal's own among them.", "The values without an axis are for grains of all orientations side by side. In so low a symmetry the axes are the conductivity's principal ones, which are found anew at each doping and temperature.", "While one sign of carrier conducts, the coefficient depends on how the relaxation time changes with energy, and not on its length. The second set of values has scattering in proportion to the density of states, which in doped crystals missed measurements by more, nearly always falling short, and sometimes had the wrong sign.", "Doping only moves the Fermi level in the static crystal's bands, which is crude at 10²¹ per cm³. Phonon drag and polarons are left out, and whether the crystal can be so doped or so heated isn't calculated.", "The remaining notes are on the crystal's structure and ground state.", "The ground state's two gaps alone don't show whether spin–orbit coupling has inverted the bands.", "With spin–orbit coupling a gap in r²SCAN+rVV10 is usually too narrow, unless the bands are inverted, so it needn't be nearer the real one than the gap without."], "caution": "Some of these results are doubtful; see the notes after them.", "structure": {"cell": {"a": 8.575, "b": 8.574, "c": 7.418, "beta": 125.18}, "sites": [["Zn", "4a", 0, 0.1393, 0], ["Sn", "4a", 0.025, 0.3851, 0.5], ["Sb", "4a", 0.1249, 0.1114, 0.7507], ["As", "4a", 0.1498, 0.3632, 0.2494]], "relaxed_in": "r²SCAN+rVV10", "starting_structure": "a calculated one from the Open Quantum Materials Database"}, "values": {"net_doping_per_cm3": [1e+18, 1e+19, 1e+20, 1e+21], "seebeck_coefficient_microvolt_per_K": {"300 K": [-116, -73, -65, null], "600 K": [-240, -159, -122, null], "900 K": [-314, -253, -172, null]}, "seebeck_coefficient_with_scattering_by_density_of_states_microvolt_per_K": {"300 K": [-64, 50, -5, null], "600 K": [-135, 9, 22, null], "900 K": [-199, -51, 32, null]}, "seebeck_coefficient_by_axis_microvolt_per_K": {"best conducting": {"300 K": [-116, -75, -65, null], "600 K": [-242, -161, -120, null], "900 K": [-295, -252, -168, null]}, "second": {"300 K": [-117, -78, -61, null], "600 K": [-244, -162, -118, null], "900 K": [-329, -254, -171, null]}, "third": {"300 K": [-114, -62, -72, null], "600 K": [-233, -151, -131, null], "900 K": [-328, -252, -182, null]}}, "conductivity_over_relaxation_time_1e18_per_ohm_m_s": {"300 K": [0.55, 3.1, 16, null], "600 K": [0.42, 2.7, 16, null], "900 K": [0.35, 2.2, 14, null]}, "conductivity_over_relaxation_time_by_axis_1e18_per_ohm_m_s": {"best conducting": {"300 K": [0.68, 3.9, 21, null], "600 K": [0.52, 3.4, 20, null], "900 K": [0.45, 2.7, 18, null]}, "second": {"300 K": [0.54, 3.2, 16, null], "600 K": [0.41, 2.7, 16, null], "900 K": [0.35, 2.2, 15, null]}, "third": {"300 K": [0.43, 2.2, 11, null], "600 K": [0.32, 1.9, 11, null], "900 K": [0.25, 1.6, 11, null]}}, "undoped_seebeck_coefficient_microvolt_per_K": {"300 K": -456, "600 K": -261, "900 K": -194}, "undoped_seebeck_coefficient_with_scattering_by_density_of_states_microvolt_per_K": {"300 K": -755, "600 K": -378, "900 K": -253}, "undoped_seebeck_coefficient_by_axis_microvolt_per_K": {"best conducting": {"300 K": -258, "600 K": -177, "900 K": -135}, "second": {"300 K": -591, "600 K": -318, "900 K": -237}, "third": {"300 K": -690, "600 K": -352, "900 K": -254}}, "undoped_conductivity_over_relaxation_time_1e18_per_ohm_m_s": {"300 K": 0.00011, "600 K": 0.025, "900 K": 0.2}, "undoped_conductivity_over_relaxation_time_by_axis_1e18_per_ohm_m_s": {"best conducting": {"300 K": 0.00016, "600 K": 0.034, "900 K": 0.27}, "second": {"300 K": 9.7e-05, "600 K": 0.023, "900 K": 0.19}, "third": {"300 K": 7.5e-05, "600 K": 0.017, "900 K": 0.13}}, "undoped_carriers_of_each_sign_per_cm3": {"300 K": 140000000000000.0, "600 K": 4.4e+16, "900 K": 5.5e+17}, "fermi_level_above_the_conduction_band_bottom_eV": {"300 K": [0.07, 0.24, 0.41, null], "600 K": [0.02, 0.19, 0.38, null], "900 K": [-0.07, 0.11, 0.34, null]}, "conductivity_mass_in_electron_masses": {"300 K": [0.051, 0.091, 0.17, null], "600 K": [0.068, 0.11, 0.18, null], "900 K": [0.11, 0.13, 0.19, null]}, "seebeck_mass_in_electron_masses": {"300 K": [0.043, 0.12, 0.48, null], "600 K": [0.068, 0.15, 0.5, null], "900 K": [0.15, 0.23, 0.54, null]}, "highest_power_factor_over_relaxation_time_1e10_W_per_m_K2_s": {"300 K": 8.5, "600 K": 31, "900 K": 61}, "doping_at_that_power_factor_per_cm3": {"300 K": 2e+20, "600 K": 3e+20, "900 K": 3e+20}, "seebeck_coefficient_at_that_power_factor_microvolt_per_K": {"300 K": -51, "600 K": -93, "900 K": -123}, "with_a_coefficient_of_at_least_100_microvolt_per_K": {"highest_power_factor_over_relaxation_time_1e10_W_per_m_K2_s": {"300 K": 0.75, "600 K": 29}, "doping_at_that_power_factor_per_cm3": {"300 K": 7e+17, "600 K": 2e+20}, "seebeck_coefficient_at_that_power_factor_microvolt_per_K": {"300 K": -134, "600 K": -101}}, "gap_of_these_bands_eV": 0.45}, "ground_state": {"method": "r²SCAN+rVV10", "program": "dft", "energy_above_hull_meV_per_atom": 12, "magnetic_order": "none"}, "notes_on_the_results": {"notes": ["The bands are r²SCAN's, corrected by a fit to HSE06's own levels at 57 k-points. Near the edges the fit misses a point that is left out of it by about 6 meV, on average.", "The bands have a gap of 0.45 eV, against a gap of 0.09 eV in r²SCAN with spin–orbit coupling. HSE06 was made self-consistent on a thin k-mesh, which can widen a narrow gap by about 0.05 eV.", "Within 0.3 eV of their bottom, the conduction bands have minima at Γ (one valley) and at the zone-boundary point k = (0, 1, 0) (one valley, 0.23 eV higher). Here k is in the reciprocal axes of the conventional cell. Valleys with a barrier of under 15 meV between them count as one.", "The undoped crystal's own electrons and holes change the coefficient by 10 μV/K or more up to 10¹⁸ per cm³ at 900 K, and the second set's often at heavier doping and lower temperature too. Those values hang on the gap, and on giving electrons and holes the same relaxation time.", "The undoped values hang on the gap, and the coefficient above all on the assumption that electrons and holes have the same relaxation time. At 300 and 600 K they hold only for a perfect crystal, since a real one's defects can outnumber so few carriers.", "A null Seebeck coefficient at one doping is where the Fermi level would lie over 0.5 eV beyond the gap, which wasn't calculated.", "The highest power factor is sought among the dopings of 10¹⁷ to 10²¹ per cm³ that give the coefficient the carriers' own sign, and leave the Fermi level within 0.5 eV of the gap. At 300, 600 and 900 K it is still rising at one of those limits. At 300 and 600 K its coefficient is under 100 μV/K in size, so the carriers' own conduction of heat would leave a poor thermoelectric.", "The remaining notes are on the crystal's structure and ground state.", "In r²SCAN+rVV10, a gap as narrow as this crystal's is often half the real one, or less."]}, "run_times": {"this_property": ["r²SCAN single point, 2 runs (8 atoms): 11 s (45 k-points) and 29 s (180 k-points) on 4 vCPUs (AMD EPYC).", "r²SCAN single point with band energies (8 atoms, 5×5×5 k-mesh, bands at 194 k-points): 17 s on 16 vCPUs (AMD EPYC).", "r²SCAN single point with band energies, 2 runs (8 atoms, 5×5×5 k-mesh): 19 s (bands at 5 k-points) and 26 s (bands at 20 k-points) on 4 vCPUs (AMD EPYC).", "r²SCAN+SOC single point with band energies, 9 runs (8 atoms, 75 k-points): from 17 s (bands at 8 k-points) to 51 s (bands at 116 k-points) on 16 vCPUs (AMD EPYC), summing to 5.2 min.", "Gaussian-process model of a hybrid's correction to the bands, 4 runs: 2 s each on 4 vCPUs (Intel Xeon), summing to 8 s.", "HSE06+SOC single point with band energies, 3 runs (8 atoms, 16 k-points, light settings): from 3.5 min (bands at 15 k-points) to 4.6 min (bands at 19 k-points) on 16 vCPUs (AMD EPYC), summing to 12 min.", "BoltzTraP2, band interpolation and Boltzmann transport (8 atoms, 14 bands, 446 irreducible k-points): 24 s on 4 vCPUs (Intel Xeon).", "BoltzTraP2, band interpolation and search for valleys (8 atoms, 14 bands, 446 irreducible k-points): 20 s on 4 vCPUs (Intel Xeon).", "Together these used 4.8 vCPU-hours."]}}